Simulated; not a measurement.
{"formula": "NaSi", "space_group": "C2/c", "property": "self-trapping of a carrier as a small polaron", "of": {"carrier": "hole"}, "method": {"name": "r²SCAN supercell at one k-point, searched from several distortions in PBEsol, with the carrier's self-interaction avoided by taking its energy from an orbital of the distorted, neutral cell and its forces from a run with a twentieth of it", "program": "VASP 6.6.1, with our DFT code for the permittivities", "known_error": "In 34 cases in oxides and halides, of which only three were free holes, it agreed with measurement on whether a carrier traps itself."}, "notes": ["A starting distortion around a single atom was calculated for Si, and for no other element.", "The remaining notes are on the crystal's structure and ground state.", "The gap in r²SCAN is typically 20 to 30% too narrow, by our tests."], "structure": {"cell": {"a": 12.096, "b": 6.43, "c": 11.062, "beta": 118.26}, "sites": [["Na", "8f", 0.1348, 0.0907, 0.4563], ["Na", "8f", 0.1455, 0.3358, 0.1439], ["Si", "8f", 0.0644, 0.1973, 0.6912], ["Si", "8f", 0.0951, 0.4557, 0.8583]], "relaxed_in": "r²SCAN", "starting_structure": "a measured one from the Crystallography Open Database"}, "values": {"trapping_energy_eV": 0.0}, "ground_state": {"method": "r²SCAN", "program": "our DFT code", "energy_above_hull_meV_per_atom": 0, "magnetic_order": "none"}, "notes_on_the_results": {"notes": ["The supercell has 48 atoms, and its images lie 11.1 Å apart. In that cell, at one mean-value k-point, away from Γ, VASP relaxed six starting distortions with PBEsol, in which none bound the hole, and then the likeliest of them with r²SCAN. In r²SCAN, at that k-point, the undistorted cell's highest filled orbital is 93% on Si and 7% on Na, counting only what lies within spheres about the atoms.", "No self-trapped hole was found. From the likeliest starting structure it spread too far to count as localised in both functionals, even when the forces that it exerts on the atoms were artificially increased. So the trapping energy is given as 0. A large polaron, wider than the cell, isn't ruled out."]}, "run_times": {"this_property": ["Our DFT code, r²SCAN single point (16 atoms, 24 k-points): 5 s on 4 vCPUs (AMD EPYC).", "Our DFT code, r²SCAN DFPT Γ-point phonons, permittivity and Born charges with their ground state (16 atoms, 48 k-points, further k-points of its own for the field's response): 78 s on 16 vCPUs (AMD EPYC).", "pydefect, finite-size charge corrections: 2 s on 4 vCPUs (AMD EPYC)."]}}